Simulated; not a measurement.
{"formula": "TbCo5P3", "space_group": "Pnma", "property": "magnetic ground state among collinear orders", "method": {"name": "r²SCAN", "program": "our DFT code", "known_error": "On metals of V to Ni other than oxides and halides in our tests, it told rightly whether a magnet has a net moment or is an antiferromagnet in 82 of 96, made strong magnets' net moments 14% too large on average, and gave moments to 13 of 22 that have no magnetic order. Its competing phases and elements may have used any of our builds. Put on one zero, their energies agreed within 0.13 meV per atom in nine of ten, but about one magnetic run in fifty ended in another state."}, "notes": ["The moments are spins alone, and a site's is that within a sphere whose radius is about 0.4 of its atom's shortest bond.", "A label such as Co1 counts that element's sites, in the structure's order.", "Tb is calculated as trivalent, with its 4f electrons held in the core, so their moment and levels are left out. Its PAW file is pslibrary's, regenerated with an added f projector that was set by agreement with VASP.", "Plain r²SCAN's moments in the antiferromagnetic metals that we tested were about right where the measured ones are large, but 1 to 2 μB too high where those are about 2 μB or less. Plain r²SCAN also gives moments, small or large, to many metals that have no magnetic order."], "caution": "Some of these results are doubtful; see the notes after them.", "structure": {"cell": {"a": 11.661, "b": 3.657, "c": 10.197}, "sites": [["Tb", "4c", 0.2018, 0.25, 0.082], ["Co", "4c", 0.1755, 0.25, 0.7794], ["Co", "4c", 0.1973, 0.25, 0.3829], ["Co", "4c", 0.4328, 0.25, 0.9676], ["Co", "4c", 0.4881, 0.25, 0.5934], ["Co", "4c", 0.4919, 0.25, 0.2123], ["P", "4c", 0.1126, 0.25, 0.581], ["P", "4c", 0.3674, 0.25, 0.7722], ["P", "4c", 0.3921, 0.25, 0.3967]], "relaxed_in": "r²SCAN", "starting_structure": "a calculated one from the Materials Project"}, "values": {"magnetic_order_without_4f_moments": "antiferromagnetic", "kind_of_order_is_decided_in_this_method": false, "net_moment_without_4f_moments_μB_per_formula_unit": 0.0, "site_moments_without_4f_moments_μB": {"Co1": [0.68, -0.68], "Co2": [0.17, -0.17], "Co3": [0.27, -0.27], "Co4": [0.63, -0.63], "Co5": [1.42, -1.42]}, "list_of_orders": [{"order": "the ground state's order (spins opposed in all of the Co3–Co3 pairs at 2.49 Å, all of the Co3–Co5 pairs at 2.57 Å, none of the Co1–Co2 pairs at 2.58 Å, all of the Co2–Co3 pairs at 3.45 Å and none of the Co1–Co4 pairs at 4.09 Å)", "energy_meV_per_magnetic_atom": -3.6}, {"order": "spins opposed in all of the Co3–Co3 pairs at 2.49 Å, 2/3 of the Co3–Co5 pairs at 2.57 Å, 1/3 of the Co1–Co2 pairs at 2.58 Å, all of the Co2–Co3 pairs at 3.45 Å and half of the Co1–Co4 pairs at 4.09 Å (0.2 to 1.5 μB on only 9/10 of the Co)", "energy_meV_per_magnetic_atom": -3.5}, {"order": "spins opposed in all of the Co3–Co3 pairs at 2.49 Å, all of the Co3–Co5 pairs at 2.57 Å, 1/3 of the Co1–Co2 pairs at 2.58 Å, all of the Co2–Co3 pairs at 3.45 Å and half of the Co1–Co4 pairs at 4.09 Å (0.2 to 1.5 μB on only 85% of the Co)", "energy_meV_per_magnetic_atom": -3.2}, {"order": "parallel spins (0.4 to 1.3 μB on only 3/5 of the Co)", "energy_meV_per_magnetic_atom": 0}]}, "ground_state": {"method": "r²SCAN", "program": "our DFT code", "energy_above_hull_meV_per_atom": 0}, "notes_on_the_results": {"notes": ["By their coarse meshes of k-points, the list's energies can be several meV off.", "The magnetic order is undecided, since the lowest states are too close to rank with confidence. One of them has a net moment of 1.0 μB per formula unit, and the values are for another. Spins are parallel out to 2.54 Å, and opposed in all of the Co4–Co4 pairs at 2.66 Å and in none of the Co4–Co5 pairs at 2.71 Å. That leaves out the Co atoms with smaller moments. The spins form (001) layers 1.6 to 1.9 Å apart, three up and three down.", "This is the lowest state found from 60 collinear starts. The list's distances and energies, per magnetic atom, are from rougher runs with fewer k-points, on the structure relaxed from parallel spins. With the two compared states relaxed and with the full k-points, this state lies 7.5 meV per magnetic atom below parallel spins. The list leaves out further states, from −2.6 up. The atoms that count as magnetic here are 3/5 of the Co."]}}